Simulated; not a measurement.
{"formula": "NaLi2Fe(CO3)(PO4)", "space_group": "P2_1", "property": "refractive index and optical absorption", "method": {"name": "r²SCAN+U by independent particles, moved to HSE06's gap, without excitons, local fields, phonons or spin–orbit coupling", "program": "dft", "known_error": "We have no test on magnets, and in our tests on 54 other crystals with direct gaps over 1.2 eV, it missed the refractive index measured below the gap by 3% on average."}, "notes": ["In a magnet one shift for all transitions is crude, and those within an ion's own shell, which colour many such crystals, are missing.", "The onsets share the error of HSE06's gap. In our tests on 44 magnetic insulators of 3d metals, HSE06 missed the measured gap, mostly an edge of absorption, by 0.7 eV on average, and was usually too wide.", "The remaining notes are on the crystal's structure and ground state.", "In our tests on oxides, the gap in r²SCAN with a U missed measured ones by 0.5 eV on average, and was about as often too wide as too narrow.", "r²SCAN+U can choose the wrong magnetic order, or give one to a crystal that really has none."], "structure": {"cell": {"a": 5.044, "b": 6.482, "c": 8.533, "beta": 96.24}, "sites": [["Na", "2a", 0.2281, 0, 0.2681], ["Li", "2a", 0.2249, 0.4731, 0.2749], ["Li", "2a", 0.2999, 0.7459, 0.8984], ["Fe", "2a", 0.2868, 0.2275, 0.6658], ["C", "2a", 0.1691, 0.2367, 0.9575], ["P", "2a", 0.2302, 0.7353, 0.5927], ["O", "2a", -0.003, 0.2122, 0.8344], ["O", "2a", 0.0756, 0.2651, 0.4358], ["O", "2a", 0.0891, 0.26, 0.0938], ["O", "2a", 0.295, 0.5446, 0.6996], ["O", "2a", 0.3454, 0.7192, 0.4354], ["O", "2a", 0.3554, 0.9157, 0.6953], ["O", "2a", 0.4172, 0.2378, 0.9364]], "relaxed_in": "r²SCAN+U (U = 2.5 eV on Fe)", "starting_structure": "a calculated one from the Materials Project"}, "values": {"refractive_index_at_long_wavelengths": 1.63, "electronic_permittivity": 2.65, "refractive_index_at_589_nm": 1.64, "refractive_index_at_589_nm_by_polarisation": {"along b": 1.59, "at 36° from a": 1.66, "at 30° from c": 1.68}, "birefringence_at_long_wavelengths": 0.08, "birefringence_at_589_nm": 0.083, "abbe_number": 58, "onset_of_direct_absorption_at_1_per_μm_eV": 5.8, "onset_above_band_gap_eV": 1.58, "onset_of_direct_absorption_at_10_per_μm_eV": 6.85, "direct_absorption_at_589_nm_per_μm": 0, "efficiency_of_an_ideal_solar_cell_0.5_μm_thick_by_direct_absorption_percent": 0.0}, "ground_state": {"method": "r²SCAN+U", "program": "dft", "energy_above_hull_meV_per_atom": 33, "magnetic_order": "antiferromagnetic"}, "notes_on_the_results": {"notes": ["Every transition is moved up by 0.73 eV, which makes the least direct gap 4.22 eV, as in HSE06. That is also its band gap.", "The transition across r²SCAN+U's least direct gap is forbidden or nearly so: its Kane energy 2|p|²/m is under 0.01 eV. No transition at that point up to 3.0 eV higher has a mean Kane energy of 1 eV.", "Direct absorption that is under 1 per μm, but can still matter in a thick piece, begins at the least direct gap of 4.22 eV.", "Some polarisation reaches 1 per μm at 5.46 eV, and at 6.07 eV all of them do, a spread of 0.61 eV. The first polarisation lies nearly perpendicular to the ac plane and the last at 21° from a, 89° apart. In between, the strongest absorption falls back to 0.55 per μm, at 5.58 eV.", "Up to 11 eV, the mean ε₂, smoothed by 0.1 eV, has a peak of 3.1 at 8.7 eV."]}, "run_times": {"this_property": ["HSE06 single point with band energies (52 atoms, 12 k-points, bands at 4 k-points, spin-polarised): 4.7 min on 16 vCPUs (Intel Xeon).", "r²SCAN+U single point with independent-particle optics (52 atoms, 72 k-points, 315 bands, k·p interpolation between the k-points, spin-polarised): 8.3 min on 16 vCPUs (Intel Xeon).", "r²SCAN+U single point with independent-particle optics (52 atoms, 72 k-points, 1 k-point for the optics, 95 empty bands, spin-polarised): 6.8 min on 16 vCPUs (Intel Xeon).", "Together these used 5.3 vCPU-hours."]}}